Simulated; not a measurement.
{"formula": "NaCuF3", "space_group": "P2_1/c", "property": "magnetic ground state among collinear orders", "method": {"name": "r²SCAN+U (U = 3 eV on Cu)", "program": "dft", "known_error": "It can choose the wrong order, or give one to a crystal that really has none, and on three antiferromagnets of divalent Cu in our tests, r²SCAN with a U made the strongest coupling 1.3 to 1.9 times the measured one. Its competing phases and elements may have used one too. Put on one zero, their energies agreed within 0.13 meV per atom in nine of ten, but about one magnetic run in fifty ended in another state."}, "notes": ["The moments are spins alone, and a site's is that within a sphere whose radius is about 0.4 of its atom's shortest bond.", "A label such as Cu1 counts that element's sites, in the structure's order.", "In our tests on five chlorides and bromides, the gap in r²SCAN with a U was up to 1.5 eV too narrow. We have tested no fluoride, whose gap may be several eV too narrow."], "caution": "Some of these results are doubtful; see the notes after them.", "values": {"magnetic_order": "antiferromagnetic", "kind_of_order_is_decided_in_this_method": true, "net_moment_μB_per_formula_unit": 0.0, "site_moments_μB": {"Cu1": [0.8, -0.8], "Cu2": [0.79, -0.79], "F2": [0.03, -0.03], "F3": [0.05, -0.05]}, "list_of_orders": [{"order": "the ground state's order (spins opposed in all of the Cu1–Cu2 pairs at 3.83 Å, none at 3.95 Å and none of the Cu1–Cu1 pairs at 5.32 Å)", "energy_meV_per_magnetic_atom": -11.6}, {"order": "spins opposed in all of the Cu1–Cu2 pairs at 3.83 Å, half at 3.95 Å and none of the Cu1–Cu1 pairs at 5.32 Å", "energy_meV_per_magnetic_atom": -10.3}, {"order": "spins opposed in all of the Cu1–Cu2 pairs at 3.83 Å, all at 3.95 Å and none of the Cu1–Cu1 pairs at 5.32 Å", "energy_meV_per_magnetic_atom": -9.0}, {"order": "parallel spins", "energy_meV_per_magnetic_atom": 0}]}, "structure": {"cell": {"a": 5.32, "b": 5.524, "c": 9.332, "beta": 122.14}, "sites": [["Na", "4e", 0.2173, 0.0631, 0.7396], ["Cu", "2a", 0, 0, 0], ["Cu", "2d", 0.5, 0, 0.5], ["F", "4e", 0.1338, 0.2088, 0.4481], ["F", "4e", 0.2222, 0.6907, 0.4327], ["F", "4e", 0.387, 0.0427, 0.2742]], "relaxed_in": "r²SCAN+U (U = 3 eV on Cu)", "starting_structure": "a calculated one from the Materials Project"}, "ground_state": {"method": "r²SCAN+U", "program": "dft", "energy_above_hull_meV_per_atom": 0}, "notes_on_the_results": {"notes": ["By their coarse meshes of k-points, the list's energies can be several meV off.", "Spins are opposed in all of the Cu1–Cu2 pairs at 3.83 Å and in none at 3.95 Å. The spins form alternating (010) layers, 2.8 Å apart. The pairs that F bridges at over 140° are Cu–F–Cu at 3.83 Å (143 to 146°), all opposed; and Cu–F–Cu at 3.95 Å (144°), all parallel.", "This is the lowest state found from 20 collinear starts. The list's distances and energies, per Cu, are from rougher runs with fewer k-points, on the structure relaxed from parallel spins. With the full k-points, and relaxed only where that promised a gain, this state lies 11.6 meV per Cu below parallel spins. Relaxing this order promised next to no gain, so its structure is the one to which the parallel start relaxed. The list leaves out further states, from −7.4 up.", "The electrons with a U may settle in several states, and this is the lowest that a search found in this cell."]}}